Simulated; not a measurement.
{"step": "Ti(CH3CH(CH3)O)2(NH3)* → Ti(CH3CH(CH3)O)2(NH2)* + H*", "face": "TiN(100)", "about": "Part of a network of reactions for the thermal atomic layer deposition of TiN on itself. The slab was cut from the crystal at rev-vdW-DF2's lattice (a = 4.230 Å), and is 6.4 Å thick, with its lowest 50% of atoms held and N and Ti outermost. In rev-vdW-DF2 it had the lowest surface energy of 6 endings with the film's own formula, of 6 low-index faces that aren't polar, each in its smallest cell. In rev-vdW-DF2's tests of this slab with Cl, CO and an adatom, a finer k-mesh than the energies' moved an energy of adsorption by up to 0.03 eV (1.4%), a wider cell (where the site was the same) by 0.010 eV (0.5%), and more held layers by 0.12 eV (6.2%), where the percentages are of those energies' mean size. Its low work function can bring the program's warning of density in the vacuum, but 7.5 Å more vacuum moved the energies of NH₃, NH₂ and Br by under 0.001 eV (0.1% of their binding). Vibrations are taken on a rigid slab, so by the reduced mass the stretch of a bond to one of its N, other than H's, can be a quarter or more too low.", "method": "Plane-wave PAW DFT in our DFT code. rev-vdW-DF2 made the structures and vibrations, from starts that learned potentials proposed, and r²SCAN+rVV10, optB88-vdW and RPBE are single points on those structures. optB88-vdW is close kin to rev-vdW-DF2, so their agreement shows little, and RPBE has no dispersion, so it binds large fragments too weakly. A star marks what is adsorbed. Each fragment is alone in its cell on a clean face, where a film that grows is crowded and rough. Energies are electronic, with no zero-point energy unless they say so. The slab is Ti60N60, with its lowest 60 atoms held, in a cell of 1.34 nm² by 25 Å, with a dipole correction. Its k-mesh is 2×2 shifted for structures and 2×2 shifted for energies, which are extrapolated from a Gaussian smearing of 0.2 eV. Each energy had a search for lower electronic states. rev-vdW-DF2's also tested for a magnet, and the other methods have spin only where it found one. Wavenumbers are with the slab held still, so by the reduced mass the stretch of a bond to one of its atoms is too low, by up to about half where that atom is much the lighter. Reactants and products are each at their lowest found, and apart, from runs that aren't among those timed here. Atoms count as bonded within 1.22 times the sum of their covalent radii plus 0.1 Å, and hollows of different stacking aren't told apart.", "search": "The learned potential PET-MAD began 18 scans and 40 guesses with the bonds half made, and refined the lowest, which it also tried at 24 other places. Another learned potential climbed from 32 copies of the lowest tops. DFT tried 4 of the lowest paths, and a lower one may exist. Moves between sites and conformers are taken to be faster than the step. One calculator jumped between all these structures, which is the likely cause of any warning on its trajectory's energy.", "known_errors": ["Against 15 barriers of small molecules on Ru, Rh, Ir and NiAl, derived from measurements (three are those of functionals that match molecular beams, one of them RPBE), the mean absolute error was 0.41 eV (46% of the mean size) in rev-vdW-DF2, 0.50 (55%) in r²SCAN+rVV10, 0.35 (39%) in optB88-vdW and 0.16 (18%) in RPBE. On average rev-vdW-DF2 put the 7 from the gas 0.56 eV (77%) too low, the 5 splittings on the surface 0.29 eV (31%) too low and the 3 recombinations 0.28 eV (22%) too high. In rev-vdW-DF2, 29 differences between them of over 0.2 eV (0.87 on average) were 58% off, and 86% had the right sign. So rev-vdW-DF2 missed our pass mark (0.2 eV and 25%, with differences under 50% off and 85% right in sign). RPBE met it. Trends between faces are barely tested. No measured case had a halogen, a precursor or a large ligand, or was on Mo or a silicide.", "In all 26 whole reactions that were checked against tabulated enthalpies (of metal halides, carbonyls and RuO₄), all four methods put the way from the gaseous precursor to the film too far uphill, by a mean 1.6 to 1.9 eV a molecule (47% to 57% of the mean size). Their spread doesn't show this error, and how it's shared among the steps is unknown.", "A random 162 steps were searched again on PET-MAD alone, about three times as hard and from another seed. In rev-vdW-DF2 its top was over 0.1 eV lower (about 14% of a typical barrier) in 24, and that much higher in 11. Only 10 of the lower ones were converged saddles that lead to the products, and those were at most 0.5 eV lower.", "As a test of the program alone, VASP made r²SCAN+rVV10 single points on the same structures for 1099 steps of smaller fragments without spin. Its barriers differed from our DFT code's by a mean 0.004 eV (0.6% of their mean size), and by at most 0.03."], "outcome": "The top is a saddle that was converged on DFT's forces, with a negative curvature along its mode. DFT relaxations from its two sides gave the structures before and after it. Those could stop at 0.05 eV/Å, so either may be a shelf and no true minimum.", "top_above_the_reactants_eV": {"rev-vdW-DF2": 0.45, "r²SCAN+rVV10": 0.42, "optB88-vdW": 0.45, "RPBE": 0.57, "range": "0.15 eV, 32% of their mean size (0.03 eV without RPBE)"}, "reaction_energy_eV": {"rev-vdW-DF2": -0.31, "r²SCAN+rVV10": -0.56, "optB88-vdW": -0.4, "RPBE": -0.22, "range": "0.34 eV, 91% of their mean size (0.25 eV without RPBE)", "signs": "agree"}, "rates": {"about": "By transition-state theory, at kT/h over the highest in free energy of the top and the two sides, with no tunnelling, diffusion or count of equivalent paths. Where two fragments meet, a constant is per site, and is to be multiplied by both coverages. The adsorbate's atoms vibrate harmonically on a rigid slab, with imaginary modes and those under 50 cm⁻¹ raised to that, which understates the entropy of what is loosely bound.", "°C": [200, 300, 400], "forward": {"rev-vdW-DF2_zero_point_change_to_the_top_eV": -0.15, "rev-vdW-DF2_prefactor_over_the_top_at_300_°C_per_s": "9.5e+11", "log10_rate_constant_per_s": {"rev-vdW-DF2": [8.7, 9.3, 9.7], "r²SCAN+rVV10": [9.0, 9.5, 9.9], "optB88-vdW": [8.7, 9.3, 9.7], "RPBE": [7.5, 8.3, 8.8], "range": [1.5, 1.2, 1.1], "range_without_RPBE": [0.3, 0.2, 0.2]}}, "backward": {"rev-vdW-DF2_zero_point_change_to_the_top_eV": 0.01, "rev-vdW-DF2_prefactor_over_the_top_at_300_°C_per_s": "7.6e+12", "log10_rate_constant_per_s": {"rev-vdW-DF2": [4.6, 6.1, 7.1], "r²SCAN+rVV10": [2.3, 4.2, 5.5], "optB88-vdW": [3.8, 5.4, 6.5], "RPBE": [4.4, 5.9, 7.0], "range": [2.3, 1.9, 1.6], "range_without_RPBE": [2.3, 1.9, 1.6]}}}, "in_rev-vdW-DF2": {"apart": {"Ti(CH3CH(CH3)O)2(NH3)*": "Ti to 1 N and 4 Ti; O to 1 Ti (×2)", "Ti(CH3CH(CH3)O)2(NH2)*": "Ti to 1 N and 4 Ti; O to 1 Ti (×2); N to 1 Ti", "H*": "H to 1 Ti"}, "along_the_path": {"before": {"eV_against_the_top_on_the_structures_mesh": -0.43, "parting_N24–H26_Å": 1.03, "bonded": "Ti to 1 N and 4 Ti; O to 1 Ti (×2)"}, "top": {"eV_against_the_top_on_the_structures_mesh": 0.0, "parting_N24–H26_Å": 1.37, "bonded": "Ti to 1 N and 4 Ti; O to 1 Ti (×2)"}, "after": {"eV_against_the_top_on_the_structures_mesh": -1.1, "parting_N24–H26_Å": 2.66, "bonded": "Ti to 1 N and 4 Ti; O to 1 Ti (×2); H to 1 Ti"}}, "at_the_top": {"bonds_to_the_slab_Å": {"Ti1–N(s)": [1.97], "Ti1–Ti(s)": [2.79, 2.95, 2.97, 3.28], "O12–Ti(s)": [2.14], "O23–Ti(s)": [2.15]}, "own_bonds_Å": {"C2–C6": 1.53, "C6–C8": 1.53, "Ti1–O12": 1.95, "C6–O12": 1.43, "C13–C17": 1.52, "C17–C19": 1.52, "Ti1–O23": 1.95, "C17–O23": 1.43, "Ti1–N24": 2.1, "Ti1–H26": 1.84}, "bader_charge_e": -0.21, "bader_charges_e": {"Ti1": 1.59, "C2": 0.02, "C6": 0.52, "C8": 0.02, "O12": -1.18, "C13": 0.03, "C17": 0.53, "C19": 0.01, "O23": -1.18, "N24": -1.09}, "work_function_eV": {"clean": 3.18, "with_it": 2.72}, "d_band_centre_of_the_bonded_atoms_when_clean_eV": 0.79, "largest_move_of_a_slab_atom_Å": 0.15, "wavenumbers_cm-1": "1154i 37 43 64 71 82 92 111 128 134 153 160 186 192 218 229 239 262 276 299 329 346 373 401 416 427 481 482 507 522 563 750 822 826 890 893 903 910 940 951 1099 1104 1108 1118 1140 1147 1147 1294 1307 1317 1325 1327 1335 1343 1355 1414 1421 1424 1428 1435 1436 1450 1453 1478 1555 2815 2876 2906 2920 2929 2932 2980 2989 2996 3002 3002 3007 3010 3017 3386 3481", "structure_Å": "Ti1 0.00 0.00 1.97; C2 3.35 2.13 3.15; H3 3.71 1.11 2.95; H4 3.71 2.80 2.35; H5 3.80 2.48 4.09; C6 1.83 2.17 3.23; H7 1.52 1.62 4.14; C8 1.30 3.60 3.32; H9 0.20 3.61 3.31; H10 1.65 4.09 4.23; H11 1.66 4.19 2.46; O12 1.24 1.49 2.12; C13 -2.18 -3.11 3.49; H14 -2.84 -3.27 2.63; H15 -2.25 -4.00 4.15; H16 -2.53 -2.24 4.05; C17 -0.74 -2.91 3.02; H18 -0.43 -3.82 2.46; C19 0.23 -2.69 4.17; H20 1.26 -2.56 3.78; H21 0.23 -3.56 4.85; H22 -0.04 -1.80 4.75; O23 -0.69 -1.82 2.11; N24 -1.15 0.70 3.58; H25 -1.96 0.22 3.96; H26 -1.55 0.93 2.29; H27 -1.15 1.66 3.95; Ti(s) -1.63 1.00 -0.07; Ti(s) 1.39 1.72 -0.01; Ti(s) -0.85 -1.99 -0.03; Ti(s) 2.16 -1.28 -0.14; N(s) 0.27 -0.14 0.02"}}, "notes": ["Whatever has over nine atoms other than H is in a wider cell than the rest. Each energy is taken against its own cell's clean slab."], "run_times": ["a search for a fragment's poses with the learned potential PET-MAD (147 atoms): 950 s on 16 vCPUs (AMD EPYC).", "a search for a step's saddles with the learned potential PET-MAD (147 atoms): 1,808 s on 16 vCPUs (AMD EPYC).", "rev-vdW-DF2 search for a saddle and its ends in our DFT code, with the learned potential PET-MAD choosing the steps, 2 runs (147 atoms): 594 to 4,335 s each on 16 vCPUs (AMD EPYC, Intel Xeon).", "rev-vdW-DF2 relaxation of a slab in our DFT code (120 atoms): 53 s on 16 vCPUs (AMD EPYC).", "rev-vdW-DF2 single point on a slab in our DFT code, with a search for lower electronic states, 3 runs (120 to 147 atoms): 85 to 1,125 s each on 16 vCPUs (AMD EPYC, Intel Xeon).", "r²SCAN+rVV10 single point on a slab in our DFT code, with a search for lower electronic states, 2 runs (120 to 147 atoms): 255 to 297 s each on 16 vCPUs (AMD EPYC, Intel Xeon).", "optB88-vdW single point on a slab in our DFT code, with a search for lower electronic states, 2 runs (120 to 147 atoms): 63 to 144 s each on 16 vCPUs (AMD EPYC, Intel Xeon).", "RPBE single point on a slab in our DFT code, with a search for lower electronic states, 2 runs (120 to 147 atoms): 45 to 78 s each on 16 vCPUs (Intel Xeon).", "searches for saddles and their ends with a learned potential, and not DFT (147 atoms): 24 s on one shared H100.", "rev-vdW-DF2 force constants of an adsorbate by finite differences in our DFT code, 5 runs (147 atoms): 738 to 2,227 s each on 16 vCPUs (AMD EPYC, Intel Xeon)."]}